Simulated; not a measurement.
{"formula": "BaNdGaO4", "space_group": "P2_12_12_1", "property": "orbital make-up of the electronic states", "method": {"name": "r²SCAN, with Löwdin's projections of the states", "program": "our DFT code", "known_error": "In our tests on 61 crystals, our DFT code and VASP agreed within 0.05 eV on a centre and 1 point on a share nine times in ten, but another choice of orbitals often changes a share by 10 to 60% of itself, and typically moves a centre by 0.1 eV, or by 0.3 for an early metal's d and 0.7 for a metal's p."}, "notes": ["Our DFT code projects the states on free atoms' orbitals, made orthogonal by Löwdin's method, and our own script averages over energy, so counts and shares are approximate.", "A shell's centre is the mean energy of the middle 80% of its filled states, over all its element's atoms, and its marks are the means around their 10% and 90% points. Its count includes its share of the bonds, so a formally empty shell has one too.", "What a shell has below the lowest energy that is counted, as in the 2s bands of N, O and F, is left out, so its count can be short.", "Energies are from the valence-band top, and states are counted down to −12 eV, or −17 for Ba 5p and Ga 4s. A shell may have gaps between its marks, so its centre is a mean and needn't be a level. Weight in a distant band can pull a mark far out, and the centre too.", "The shares of the highest filled and the lowest empty state are means over any states that are degenerate with them. Those within 0.3 eV can differ, since a flatter band nearby can outweigh that state.", "The rest of the states lies in shells that aren't named, such as most elements' outer s, or in no orbital, as between the atoms. At the lowest empty state it is so large that the named shells are a poor description. Most metals' empty p shells aren't projected on, so their neighbours' counts and shares take in part of that weight.", "The empty d shell of Ba is projected on for the shares, and not for the counts.", "The d shells of Ba and Nd are wide enough to take in part of the neighbours' states, so their weight in the filled states can be too high.", "These states are calculated without spin–orbit coupling, which would split Ba 5p.", "The remaining notes are on the crystal's structure and ground state.", "Nd is calculated as trivalent, with its 4f electrons held in the core, so their moment and levels are left out. Its PAW file is pslibrary's, regenerated with an added f projector that was set by agreement with VASP.", "The gap in r²SCAN is usually too narrow, but the 4f levels that are left out, above all Pr's and Tb's, can really lie inside a wide gap, and make the real one narrower still."], "values": {"filled_shells": {"Ba 5p": {"electrons_per_atom": 5.9, "centre_eV": -10.49, "lower_mark_eV": -10.7, "upper_mark_eV": -9.4}, "Nd 5d": {"electrons_per_atom": 1.2, "centre_eV": -2.12, "lower_mark_eV": -4.4, "upper_mark_eV": -0.9}, "Ga 4s": {"electrons_per_atom": 0.5, "centre_eV": -5.1, "lower_mark_eV": -11.6, "upper_mark_eV": -4.2}, "Ga 4p": {"electrons_per_atom": 0.8, "centre_eV": -2.71, "lower_mark_eV": -4.9, "upper_mark_eV": -1.6}, "O 2p": {"electrons_per_atom": 5.0, "centre_eV": -1.46, "lower_mark_eV": -3.6, "upper_mark_eV": -0.3}}, "shares_within_0.3_eV_of_the_valence_band_top_percent": {"O 2p": 94, "Ba 5d": 1, "Nd 5d": 1, "the rest": 4}, "shares_within_0.3_eV_of_the_conduction_band_bottom_percent": {"Nd 5d": 39, "Ba 5d": 26, "O 2p": 12, "Ga 4p": 5, "Ga 4s": 3, "the rest": 15}, "shares_of_the_highest_filled_state_percent": {"O 2p": 95, "Ba 5d": 1, "the rest": 4}, "shares_of_the_lowest_empty_state_percent": {"Nd 5d": 10, "O 2p": 9, "Ga 4s": 7, "Ga 4p": 5, "Ba 5d": 4, "the rest": 64}}, "structure": {"cell": {"a": 5.861, "b": 7.113, "c": 9.942}, "sites": [["Ba", "4a", 0.0058, 0.0797, 0.4211], ["Nd", "4a", 0.0136, 0.2476, 0.7996], ["Ga", "4a", 0.0134, 0.5347, 0.4172], ["O", "4a", 0.0009, 0.9017, 0.9227], ["O", "4a", 0.1648, 0.7504, 0.4707], ["O", "4a", 0.2436, 0.4469, 0.3036], ["O", "4a", 0.2445, 0.9859, 0.183]], "relaxed_in": "r²SCAN", "starting_structure": "a measured one from the Crystallography Open Database"}, "ground_state": {"method": "r²SCAN", "program": "our DFT code", "energy_above_hull_meV_per_atom": 0, "magnetic_order_without_4f_moments": "none"}, "notes_on_the_results": {"notes": ["The highest energy at which Ba 5p holds most of the states is −10.21 eV, and the next band begins 4.80 eV above that."]}, "run_times": {"this_property": ["Our DFT code, r²SCAN single point with density of states, 2 runs (28 atoms, 60 k-points, 480-point k-mesh for the density of states): 2.5 min each on 16 vCPUs (AMD EPYC).", "Of these, the runs added for the analysis of the shells (methods run: r²SCAN) used 39 vCPU-minutes.", "Of these, the runs added for the analysis of the band edges (methods run: r²SCAN) used 40 vCPU-minutes.", "A calculation may also rest on runs that weren't added for it."]}}